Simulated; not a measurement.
{"formula": "SrMg3Si3", "space_group": "Cmcm", "property": "optical response and colour of a metal", "method": {"name": "r²SCAN", "program": "dft", "known_error": "In our tests on 21 metals, its reflectance near 633 nm missed the measured one by 4 percentage points in the median, but by 19 to 28 in copper, TiN and AuAl₂, and in an earlier test by 38 in VN."}, "notes": ["The spectrum is that of independent particles, without local fields or spin–orbit coupling. The free electrons' damping isn't calculated, but taken as 0.1 eV. The transitions between bands are smeared by 0.1 eV, and their lifetimes, which would smooth peaks and dips, are left out.", "A reflectance is a flat surface's at normal incidence, and the colour is that of its mirror reflection in daylight. They and ε are means over polarisations. The film is free-standing and has that mean ε, and the sunlight is AM1.5G. The sphere is far smaller than the wavelength, and a value for a range is a mean over photon energy.", "The lowest plasmon is taken as the first energy at which ε₁ rises through zero with an ε₂ under 2, or under 5 if that zero is sharp. The strongest peak of energy loss can lie far higher. Over 8 eV ε₁ often grazes zero, so the plasmon can be many eV wide, and another zero could have counted. Its energy hasn't been tested against measurement."], "values": {"unscreened_plasma_energy_of_free_electrons_eV": 2.45, "least_unscreened_plasma_energy_over_polarisations_eV": 0.8, "polarisation_of_plasmon_and_onset": "along c", "lowest_plasmon_eV": 13.3, "interband_onset_eV": null, "reflectance_percent": {"450 nm": 54, "550 nm": 42, "633 nm": 41, "650 nm": 41}, "permittivity_at_633_nm": {"ε1": 16, "ε2": 11}, "interband_ε2": {"0.5 eV": 14, "0.75 eV": 13, "1 eV": 5.3, "1.25 eV": 6.0, "1.5 eV": 7.0, "2 eV": 12, "3 eV": 26, "5 eV": 6.5}, "colour_CIELAB": {"L*": 71, "a*": 3, "b*": -11, "C*": 11}, "sunlight_absorbed_by_an_opaque_piece_percent": 57, "daylight_through_a_10_nm_film_percent": 30, "width_of_hyperbolic_range_eV": 0.17, "absorption_of_a_small_sphere_in_water_um2_per_um3": {"400 to 700 nm": 6.2, "700 to 1350 nm": 4.8}, "mean_interband_ε2_from_800_to_2500_nm": 8.9}, "structure": {"cell": {"a": 4.543, "b": 30.3, "c": 4.476}, "sites": [["Sr", "4c", 0, 0.0561, 0.25], ["Mg", "4c", 0, 0.6458, 0.25], ["Mg", "4c", 0, 0.7496, 0.25], ["Mg", "4c", 0, 0.8538, 0.25], ["Si", "4c", 0, 0.1979, 0.25], ["Si", "4c", 0, 0.4048, 0.25], ["Si", "4c", 0, 0.483, 0.25]], "relaxed_in": "r²SCAN", "starting_structure": "a calculated one, made by putting other elements into a structure from the Materials Project or the Crystallography Open Database and relaxing it with the learned potential PET-OMat"}, "ground_state": {"method": "r²SCAN", "program": "dft", "energy_above_hull_meV_per_atom": 4, "magnetic_order": "none"}, "notes_on_the_results": {"notes": ["The free electrons' plasma energy is 2.45 eV (2.7 along a, 0.8 along b and 3.2 along c). The plasmon is given for light polarised along c, where the crystal conducts best. That polarisation's ε₁ first rises through zero at 1.19 eV, but with an ε₂ of 5.4 that is too damped to count as a plasmon. The lowest zero that is sharp, or has little loss, is the plasmon at 13.30 eV.", "Up to 8 eV, the mean ε₂ of the transitions between bands has local peaks of 17 at 0.6 eV and 28 at 2.9 eV. For light polarised along c, the ε₂ of the transitions between bands is already over 1 at 0.3 eV, the lowest energy that is looked at, so no onset is given. A clear window, in which it stays under 1 just above the plasmon, is looked for only where the plasmon lies under 5 eV.", "At 633 nm, by axis, ε is 15 + 5.0i along a, 20 + 21i along b and 14 + 7.8i along c. Depending on the polarisation, it reflects 36% along a, 50% along b and 37% along c, a contrast of 14 points.", "Between 0.5 and 5 eV, a small sphere of it in water absorbs with its most prominent peak at 1.13 eV, where its cross-section for each volume is 7.8 μm² per μm³ and ε is −2.2 + 6.2i for the polarisation that absorbs most. By 5 eV that cross-section has risen further, to 71. The sphere's plasmon needs ε₁ near −3.5 and a small ε₂.", "From 0.3 eV, the lowest energy that is looked at, to 0.47 eV the crystal is hyperbolic: ε₁ is negative for one polarisation and positive for another, and in both larger in size than ε₂. The loss matters least at 0.31 eV, where ε is −50 + 25i along a, 12 + 5.3i along b and −51 + 43i along c. Its upper end is set by the negative ε₁, and just beyond it ε is −12 + 12i along a."]}, "run_times": {"this_property": ["r²SCAN single point with independent-particle optics (14 atoms, 196 k-points, 151 bands, k·p interpolation between the k-points): 2.5 min on 4 vCPUs (AMD EPYC)."]}}